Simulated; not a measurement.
{"formula": "Y3Al2Ge4", "space_group": "P-1", "property": "electric field gradients and quadrupole couplings", "method": {"name": "r²SCAN", "program": "dft", "known_error": "In our tests on 74 crystals, 83 quadrupole couplings of various elements lay typically 10% from the measured ones, and within 25% four times in five, though small ones can be far off."}, "notes": ["The gradients are for atoms at rest. Vzz is the tensor's principal value of largest size. A coupling is the size of eQVzz/h, for the isotope's tabulated quadrupole moment Q (Stone, IAEA, INDC(NDS)-0833, 2021). A site's number counts its element's sites in the structure's order."], "caution": "Some of these results are doubtful; see the notes after them.", "structure": {"cell": {"a": 4.086, "b": 6.029, "c": 8.502, "alpha": 99.56, "beta": 102.69, "gamma": 108.73}, "sites": [["Y", "1a", 0, 0, 0], ["Y", "2i", 0.0766, 0.4563, 0.6982], ["Al", "2i", 0.3382, 0.0264, 0.6678], ["Ge", "2i", 0.3215, 0.2318, 0.4079], ["Ge", "2i", 0.3587, 0.6449, 0.0626]], "relaxed_in": "r²SCAN", "starting_structure": "a calculated one from the Alexandria database"}, "values": {"sites": {"Y1": {"Vzz_1e21_V_per_m2": 4.65, "asymmetry": 0.53}, "Y2": {"Vzz_1e21_V_per_m2": 4.33, "asymmetry": 0.63}, "Al": {"Vzz_1e21_V_per_m2": 1.14, "asymmetry": 0.96, "Vzz_axis": "at 82° to its shortest bond (to Ge)", "isotope": "27Al", "quadrupole_coupling_size_MHz": 4.03, "highest_NQR_line_MHz": 1.07}, "Ge1": {"Vzz_1e21_V_per_m2": 7.36, "asymmetry": 0.41, "isotope": "73Ge", "quadrupole_coupling_size_MHz": 34.9, "highest_NQR_line_MHz": 5.73}, "Ge2": {"Vzz_1e21_V_per_m2": -11.9, "asymmetry": 0.4, "isotope": "73Ge", "quadrupole_coupling_size_MHz": 56.3, "highest_NQR_line_MHz": 9.26}}}, "ground_state": {"method": "r²SCAN", "program": "dft", "energy_above_hull_meV_per_atom": 97, "magnetic_order": "none"}, "notes_on_the_results": {"notes": ["By Löwdin's projections, Al's p orbital along the axis of Vzz holds 0.66 electrons, and the two across it 0.71 each on average. These counts move charge from anions to cations, so they compare only between sites with like neighbours, and to about 0.03 electron. In our tests an imbalance of under 0.2 electron followed the gradient poorly.", "At Y1, Y2, Ge1 and Ge2, a coarser mesh of k-points may change the gradient by up to a quarter, or by 0.04 × 10²¹ V/m² where it is small.", "Where the asymmetry is near 1, Vzz's sign and axis say little.", "The remaining notes are on the crystal's structure and ground state.", "Started from a learned potential's guess instead, DFT relaxes the crystal into another form, with space group C2/m and 21.96 Å³ per atom, which is 8 meV per atom lower.", "The crystal lies 97 meV per atom above another structure of this formula, one from Alexandria in space group C2/m."]}, "run_times": {"this_property": ["r²SCAN single point with electric field gradients, 2 runs (9 atoms): 43 s (1,144 k-points) and 1.8 min (2,240 k-points) on 16 vCPUs (Intel Xeon).", "r²SCAN single point (9 atoms, 480 k-points): 21 s on 16 vCPUs (Intel Xeon).", "Together these used 45 vCPU-minutes."]}}